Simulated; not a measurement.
{"step": "MoNF* → MoN* + F*", "face": "β-Mo₂N(001)", "about": "Part of a network of reactions for the thermal atomic layer deposition of Mo2N on itself. The slab was cut from the crystal at rev-vdW-DF2's lattice (a = 4.244, c = 7.987 Å), and is 10.3 Å thick, with its lowest 67% of atoms held and Mo and N outermost. In rev-vdW-DF2 it had the lowest surface energy of 12 endings with the film's own formula, of 8 low-index faces that aren't polar, each in its smallest cell. In rev-vdW-DF2's tests of this slab with Cl, CO and an adatom, a finer k-mesh than the energies' moved an energy of adsorption by up to 0.03 eV (1.3%), a wider cell (where the site was the same) by 0.01 eV (0.4%), and more held layers by 0.01 eV (0.6%), where the percentages are of those energies' mean size. In rev-vdW-DF2 3.5% of the bulk crystal's phonon modes are imaginary, down to 125i cm⁻¹, so it may distort, though this slab didn't. By that functional's static energies this ending would take up more N wherever the film is stable, so a lone fragment here binds to a face that would probably be partly covered. Vibrations are taken on a rigid slab, so by the reduced mass the stretch of a bond to one of its N, other than H's, can be a quarter or more too low. The film is taken to be this form of the crystal, though it may grow in another, or be amorphous.", "method": "Plane-wave PAW DFT in our DFT code. rev-vdW-DF2 made the structures and vibrations, from starts that learned potentials proposed, and r²SCAN+rVV10, optB88-vdW and RPBE are single points on those structures. optB88-vdW is close kin to rev-vdW-DF2, so their agreement shows little, and RPBE has no dispersion, so it binds large fragments too weakly. A star marks what is adsorbed. Each fragment is alone in its cell on a clean face, where a film that grows is crowded and rough. Energies are electronic, with no zero-point energy unless they say so. The slab is Mo72N36, with its lowest 72 atoms held, in a cell of 1.08 nm² by 27.5 Å, with a dipole correction. Its k-mesh is 2×2 shifted for structures and 3×3 shifted for energies, which are extrapolated from a Gaussian smearing of 0.2 eV. Each energy had a search for lower electronic states. rev-vdW-DF2's also tested for a magnet, and the other methods have spin only where it found one. Wavenumbers are with the slab held still, so by the reduced mass the stretch of a bond to one of its atoms is too low, by up to about half where that atom is much the lighter. Reactants and products are each at their lowest found, and apart, from runs that aren't among those timed here. Atoms count as bonded within 1.22 times the sum of their covalent radii plus 0.1 Å, and hollows of different stacking aren't told apart.", "search": "The learned potential PET-MAD began 18 scans and 40 guesses with the bonds half made, and refined the lowest, which it also tried at 24 other places. Another learned potential climbed from 32 copies of the lowest tops. DFT tried 3 of the lowest paths, and a lower one may exist. Moves between sites and conformers are taken to be faster than the step. One calculator jumped between all these structures, which is the likely cause of any warning on its trajectory's energy.", "known_errors": ["Against 15 barriers of small molecules on Ru, Rh, Ir and NiAl, derived from measurements (three are those of functionals that match molecular beams, one of them RPBE), the mean absolute error was 0.41 eV (46% of the mean size) in rev-vdW-DF2, 0.50 (55%) in r²SCAN+rVV10, 0.35 (39%) in optB88-vdW and 0.16 (18%) in RPBE. On average rev-vdW-DF2 put the 7 from the gas 0.56 eV (77%) too low, the 5 splittings on the surface 0.29 eV (31%) too low and the 3 recombinations 0.28 eV (22%) too high. In rev-vdW-DF2, 29 differences between them of over 0.2 eV (0.87 on average) were 58% off, and 86% had the right sign. So rev-vdW-DF2 missed our pass mark (0.2 eV and 25%, with differences under 50% off and 85% right in sign). RPBE met it. Trends between faces are barely tested. No measured case had a halogen, a precursor or a large ligand, or was on Mo or a silicide.", "In all 26 whole reactions that were checked against tabulated enthalpies (of metal halides, carbonyls and RuO₄), all four methods put the way from the gaseous precursor to the film too far uphill, by a mean 1.6 to 1.9 eV a molecule (47% to 57% of the mean size). Their spread doesn't show this error, and how it's shared among the steps is unknown.", "A random 162 steps were searched again on PET-MAD alone, about three times as hard and from another seed. In rev-vdW-DF2 its top was over 0.1 eV lower (about 14% of a typical barrier) in 24, and that much higher in 11. Only 10 of the lower ones were converged saddles that lead to the products, and those were at most 0.5 eV lower.", "As a test of the program alone, VASP made r²SCAN+rVV10 single points on the same structures for 1099 steps of smaller fragments without spin. Its barriers differed from our DFT code's by a mean 0.004 eV (0.6% of their mean size), and by at most 0.03."], "outcome": "The top is a saddle that was converged on DFT's forces, with a negative curvature along its mode. DFT relaxations from its two sides gave the structures before and after it. Those could stop at 0.05 eV/Å, so either may be a shelf and no true minimum.", "top_above_the_reactants_eV": {"rev-vdW-DF2": 1.2, "r²SCAN+rVV10": 1.29, "optB88-vdW": 1.16, "RPBE": 1.42, "range": "0.26 eV, 21% of their mean size (0.13 eV without RPBE)"}, "reaction_energy_eV": {"rev-vdW-DF2": 0.73, "r²SCAN+rVV10": 0.76, "optB88-vdW": 0.69, "RPBE": 0.84, "range": "0.15 eV, 20% of their mean size (0.07 eV without RPBE)", "signs": "agree"}, "rates": {"about": "By transition-state theory, at kT/h over the highest in free energy of the top and the two sides, with no tunnelling, diffusion or count of equivalent paths. Where two fragments meet, a constant is per site, and is to be multiplied by both coverages. The adsorbate's atoms vibrate harmonically on a rigid slab, with imaginary modes and those under 50 cm⁻¹ raised to that, which understates the entropy of what is loosely bound.", "°C": [200, 300, 400], "forward": {"rev-vdW-DF2_zero_point_change_to_the_top_eV": -0.04, "rev-vdW-DF2_prefactor_over_the_top_at_300_°C_per_s": "4.6e+12", "log10_rate_constant_per_s": {"rev-vdW-DF2": [0.2, 2.4, 4.0], "r²SCAN+rVV10": [-0.7, 1.7, 3.4], "optB88-vdW": [0.7, 2.8, 4.3], "RPBE": [-2.0, 0.6, 2.4], "range": [2.7, 2.2, 1.9], "range_without_RPBE": [1.4, 1.1, 0.9]}}, "backward": {"rev-vdW-DF2_zero_point_change_to_the_top_eV": -0.03, "rev-vdW-DF2_prefactor_over_the_top_at_300_°C_per_s": "4.7e+12", "log10_rate_constant_per_s": {"rev-vdW-DF2": [7.9, 8.8, 9.4], "r²SCAN+rVV10": [7.3, 8.3, 9.0], "optB88-vdW": [8.0, 8.8, 9.4], "RPBE": [6.8, 7.9, 8.6], "range": [1.2, 0.9, 0.8], "range_without_RPBE": [0.7, 0.5, 0.4]}}}, "in_rev-vdW-DF2": {"apart": {"MoNF*": "Mo to 4 Mo; N to 2 Mo", "MoN*": "Mo to 4 Mo; N to 2 Mo", "F*": "F to 1 Mo"}, "along_the_path": {"before": {"eV_against_the_top_on_the_structures_mesh": -0.24, "parting_Mo1–F2_Å": 2.13, "bonded": "Mo to 3 Mo and 1 N; F to 1 Mo; N to 4 Mo"}, "top": {"eV_against_the_top_on_the_structures_mesh": 0.0, "parting_Mo1–F2_Å": 2.85, "bonded": "Mo to 2 Mo and 1 N; F to 1 Mo; N to 3 Mo"}, "after": {"eV_against_the_top_on_the_structures_mesh": -0.45, "parting_Mo1–F2_Å": 3.97, "bonded": "Mo to 4 Mo; F to 1 Mo; N to 2 Mo"}}, "at_the_top": {"bonds_to_the_slab_Å": {"Mo1–N(s)": [2.2], "Mo1–Mo(s)": [2.27, 2.54], "F2–Mo(s)": [1.99], "N3–Mo(s)": [2.03, 2.27, 2.44]}, "own_bonds_Å": {"Mo1–N3": 1.98}, "bader_charge_e": -1.17, "bader_charges_e": {"Mo1": 0.76, "F2": -0.72, "N3": -1.21}, "work_function_eV": {"clean": 4.15, "with_it": 4.22}, "d_band_centre_of_the_bonded_atoms_when_clean_eV": -0.31, "largest_move_of_a_slab_atom_Å": 0.23, "wavenumbers_cm-1": "54i 98 145 162 203 240 357 436 539", "structure_Å": "Mo1 0.00 0.00 1.47; F2 2.59 1.13 1.80; N3 -1.84 -0.55 1.00; Mo(s) -0.11 1.26 -0.41; N(s) 1.50 -0.45 -0.06; Mo(s) -0.21 -1.86 -0.25; Mo(s) 2.91 1.20 -0.17; Mo(s) -3.00 -1.72 -0.19; Mo(s) -2.94 1.02 -0.22"}}, "run_times": ["a search for a fragment's poses with the learned potential PET-MAD (111 atoms): 571 s on 16 vCPUs (AMD EPYC).", "a search for a step's saddles with the learned potential PET-MAD (111 atoms): 685 s on 16 vCPUs (AMD EPYC).", "rev-vdW-DF2 search for a saddle and its ends in our DFT code, with the learned potential PET-MAD choosing the steps (111 atoms): 1,217 s on 16 vCPUs (AMD EPYC).", "rev-vdW-DF2 relaxation of a slab in our DFT code (108 atoms): 56 s on 16 vCPUs (AMD EPYC).", "rev-vdW-DF2 single point on a slab in our DFT code, with a search for lower electronic states, 3 runs (108 to 111 atoms): 31 to 1,487 s each on 16 vCPUs (AMD EPYC, Intel Xeon).", "r²SCAN+rVV10 single point on a slab in our DFT code, with a search for lower electronic states, 2 runs (108 to 111 atoms): 209 to 227 s each on 16 vCPUs (AMD EPYC).", "optB88-vdW single point on a slab in our DFT code, with a search for lower electronic states, 2 runs (108 to 111 atoms): 95 to 137 s each on 16 vCPUs (Intel Xeon).", "RPBE single point on a slab in our DFT code, with a search for lower electronic states, 2 runs (108 to 111 atoms): 119 to 122 s each on 16 vCPUs (Intel Xeon).", "searches for saddles and their ends with a learned potential, and not DFT (111 atoms): 21 s on one shared H100.", "rev-vdW-DF2 force constants of an adsorbate by finite differences in our DFT code (111 atoms): 736 s on 16 vCPUs (Intel Xeon)."]}